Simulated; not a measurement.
{"material": "amorphous Ti₅₈Ni₄₂", "family": "amorphous metals", "design": {"base": "Ti", "second": "Ni", "second_percent": 42, "third": null, "third_percent": 0, "fourth": null, "fourth_percent": 0}, "nominal_atomic_percent": {"Ni": 42.0, "Ti": 58.0}, "method": "One cell of this glass, which learned potentials quenched from the melt and DFT then relaxed. One cell's values scatter about the glass's. So fast a quench leaves more disorder than a real glass has, and the composition may really crystallise or unmix. VASP then calculated the cells in r²SCAN at one k-point, without spin. A cell counts as relaxed if no force is over 0.15 eV/Å. For the moduli, our DFT code relaxed the atoms of this cell further, to a tolerance of 0.01 eV/Å, in r²SCAN at one k-point, at VASP's volume and with spin treated as in VASP. No atom moved by more than 0.11 Å. Our DFT code then relaxed the atoms again under each of six strains, at ±1%. A cell gives no moduli if an atom then moves by over 0.15 Å. One k-point is coarse for a metal, so a finer mesh could move the moduli either way. The moduli are Voigt's averages, an upper bound. Neighbours are counted within the mean of their solid-angle shells, and their means are over the atoms. The mean bond length averages each kind of bond's median. The formation energy is from the elements' crystals and molecules, whose runs had their own cutoff and k-meshes, with no correction.", "check_against_measurements": {"summary": "Against measurements on amorphous metals, this method's mean error, and its root-mean-square error in a change, were: density 3% high and 9% (31 cases); Young's modulus 9% low and 17% (58 cases, and 2 with no value). Over amorphous materials of all sorts, they were 1% high and 2% for 50 bond lengths, and 1% high and 13% for 53 coordination numbers. No formation energy or thermal conductivity was compared. Magnetisations were compared almost only for alloys rich in Fe, Co and Ni. The spins start parallel, so a dilute alloy can keep a moment here and really be no ferromagnet, as Co₄₅Y₅₅ did, with 0.12 T. Moduli for which DFT relaxed the atoms under strain, as here, weren't compared with measurements. In those that were, a learned potential proposed how the atoms shift, which relaxes them less fully, and so gives stiffer values. So this record's method is probably further below measured moduli, on average, than that comparison shows.", "properties": {"density": {"bar": "missed, with an error in a change of 9%, against a bar of 5.5% and 80% for predicting no change", "least_change_taken_as_resolved": "10%"}, "Young's modulus": {"bar": "unchecked", "least_change_taken_as_resolved": "22%"}}}, "atoms_in_the_cell": {"Ni": 42, "Ti": 58}, "density_g_per_cm3": 6.174, "youngs_modulus_gpa": 105.447, "mean_coordination": 12.64, "mean_bond_length_angstrom": 2.739, "formation_energy_ev_per_atom": -0.247, "bulk_modulus_gpa": 149.096, "shear_modulus_gpa": 38.147, "failures": [], "structure_from_the_learned_potential": {"cubic_cell_side_angstrom": 11.237, "positions_angstrom": {"Ni": [[6.85, 0.137, 2.028], [7.376, 5.803, 2.73], [8.659, 3.882, 7.33], [2.138, 2.718, 6.357], [9.219, 10.985, 1.156], [1.679, 8.719, 2.445], [4.688, 9.865, 0.811], [10.51, 2.276, 1.212], [10.553, 8.617, 3.187], [11.137, 2.263, 3.65], [2.414, 3.492, 3.905], [0.571, 9.234, 7.349], [2.547, 5.45, 0.401], [3.286, 8.993, 10.074], [7.724, 3.709, 9.758], [9.802, 8.156, 8.288], [4.934, 5.803, 10.899], [4.52, 4.621, 7.295], [6.089, 3.624, 0.525], [8.752, 0.486, 9.991], [4.421, 5.119, 4.436], [0.375, 4.262, 5.089], [2.33, 7.546, 5.904], [4.019, 1.689, 3.318], [11.108, 9.245, 0.771], [5.278, 9.575, 7.394], [8.276, 1.469, 7.845], [6.015, 0.731, 6.892], [10.019, 7.108, 10.848], [2.851, 1.54, 10.595], [2.462, 4.148, 8.422], [1.284, 0.148, 6.663], [1.757, 10.735, 9.165], [0.7, 5.805, 9.844], [3.995, 2.134, 7.985], [6.251, 7.742, 0.613], [10.639, 11.161, 4.948], [5.909, 7.109, 4.497], [8.575, 3.894, 1.812], [4.217, 9.37, 5.18], [7.82, 7.844, 9.872], [9.742, 6.087, 2.125]], "Ti": [[4.856, 1.141, 0.961], [3.538, 7.759, 3.74], [1.895, 1.682, 1.687], [8.401, 0.065, 5.955], [8.896, 1.538, 3.272], [2.486, 5.727, 2.896], [9.497, 9.535, 10.246], [5.174, 5.955, 2.181], [3.723, 3.643, 1.656], [10.085, 4.562, 0.067], [5.461, 8.163, 9.47], [3.721, 0.225, 6.253], [8.009, 1.919, 0.598], [6.066, 0.489, 4.232], [1.379, 1.794, 8.477], [1.316, 3.539, 10.703], [6.733, 5.091, 5.588], [0.192, 4.245, 7.758], [2.478, 5.142, 5.94], [3.527, 7.688, 0.825], [7.532, 7.59, 7.287], [6.684, 9.263, 5.434], [6.083, 8.872, 2.713], [8.536, 10.083, 3.488], [0.43, 4.207, 2.324], [7.539, 5.694, 0.136], [10.52, 2.145, 6.204], [8.43, 7.301, 4.182], [8.677, 8.21, 1.359], [0.035, 0.643, 10.877], [4.385, 11.116, 9.305], [6.38, 1.533, 9.772], [4.776, 7.07, 6.671], [0.164, 6.652, 4.268], [6.443, 3.225, 3.034], [4.599, 2.857, 5.368], [2.938, 9.046, 7.666], [9.207, 4.352, 4.075], [3.428, 10.611, 3.023], [6.251, 5.584, 8.738], [0.204, 10.987, 2.507], [1.425, 9.564, 4.853], [0.904, 8.417, 9.859], [1.768, 1.188, 4.504], [6.299, 3.035, 7.67], [2.258, 10.435, 0.475], [9.257, 5.758, 8.956], [4.344, 3.576, 9.996], [0.585, 6.816, 7.493], [3.154, 6.361, 9.168], [7.361, 10.295, 8.398], [10.448, 11.129, 8.103], [6.862, 10.242, 11.146], [0.583, 6.884, 1.227], [9.551, 5.87, 6.283], [9.866, 8.774, 5.9], [9.952, 2.572, 9.222], [7.575, 2.546, 5.449]]}}, "structure_relaxed_by_dft": {"cubic_cell_side_angstrom": 11.212, "positions_angstrom": {"Ni": [[6.926, 0.133, 1.964], [7.38, 5.868, 2.679], [8.616, 3.874, 7.307], [2.13, 2.694, 6.327], [9.244, 10.923, 1.12], [1.649, 8.735, 2.46], [4.704, 9.814, 0.859], [10.498, 2.328, 1.203], [10.487, 8.687, 3.211], [11.202, 2.245, 3.598], [2.394, 3.464, 3.887], [0.538, 9.262, 7.416], [2.565, 5.397, 0.436], [3.308, 8.961, 10.04], [7.717, 3.703, 9.74], [9.754, 8.107, 8.279], [4.956, 5.771, 10.911], [4.475, 4.562, 7.233], [6.123, 3.593, 0.496], [8.73, 0.494, 9.957], [4.399, 5.074, 4.454], [0.376, 4.253, 5.079], [2.275, 7.556, 5.954], [3.989, 1.669, 3.31], [11.089, 9.195, 0.776], [5.213, 9.511, 7.42], [8.248, 1.44, 7.846], [6.005, 0.684, 6.881], [9.992, 7.087, 10.834], [2.944, 1.55, 10.553], [2.431, 4.191, 8.332], [1.299, 0.171, 6.654], [1.745, 10.717, 9.203], [0.651, 5.725, 9.796], [3.979, 2.136, 7.96], [6.252, 7.702, 0.644], [10.617, 11.112, 4.893], [5.84, 7.1, 4.535], [8.558, 3.943, 1.8], [4.159, 9.309, 5.201], [7.819, 7.832, 9.849], [9.745, 6.14, 2.108]], "Ti": [[4.876, 1.118, 1.049], [3.433, 7.7, 3.764], [1.917, 1.756, 1.583], [8.358, 11.204, 6.01], [8.958, 1.573, 3.275], [2.466, 5.671, 2.903], [9.563, 9.55, 10.199], [5.159, 5.936, 2.247], [3.84, 3.618, 1.656], [10.051, 4.576, 0.087], [5.465, 8.063, 9.498], [3.736, 0.236, 6.241], [8.048, 1.901, 0.61], [6.03, 0.512, 4.152], [1.44, 1.805, 8.494], [1.348, 3.6, 10.631], [6.726, 5.106, 5.556], [0.128, 4.185, 7.734], [2.429, 5.167, 5.887], [3.529, 7.674, 0.828], [7.511, 7.589, 7.271], [6.565, 9.291, 5.415], [6.049, 8.827, 2.715], [8.45, 10.102, 3.519], [0.409, 4.238, 2.381], [7.5, 5.717, 0.094], [10.494, 2.118, 6.076], [8.365, 7.325, 4.201], [8.656, 8.258, 1.37], [0.08, 0.704, 10.854], [4.353, 11.075, 9.301], [6.301, 1.524, 9.817], [4.738, 7.025, 6.698], [0.167, 6.695, 4.237], [6.465, 3.228, 3.046], [4.619, 2.841, 5.324], [2.884, 9.062, 7.673], [9.161, 4.367, 4.069], [3.485, 10.503, 3.061], [6.247, 5.511, 8.613], [0.155, 10.986, 2.453], [1.363, 9.565, 4.837], [0.937, 8.397, 9.861], [1.826, 1.148, 4.425], [6.298, 2.956, 7.635], [2.296, 10.412, 0.509], [9.237, 5.731, 8.907], [4.303, 3.623, 9.976], [0.533, 6.79, 7.456], [3.141, 6.348, 9.192], [7.312, 10.226, 8.407], [10.483, 11.172, 8.064], [6.831, 10.178, 11.078], [0.628, 6.89, 1.198], [9.512, 5.874, 6.226], [9.89, 8.735, 5.915], [9.901, 2.573, 9.238], [7.588, 2.51, 5.41]]}}, "run_times": ["tight r²SCAN relaxation in our DFT code, 6 runs (100 atoms): 40 to 86 s each on 16 vCPUs (AMD EPYC, Intel Xeon).", "r²SCAN relaxations in our DFT code at a strain of each sign, 27 runs (100 atoms): 60 to 163 s each on 16 vCPUs (AMD EPYC, Intel Xeon)."]}